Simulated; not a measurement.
{"formula": "K6PaO6", "space_group": "R-3", "property": "band gap and magnetic moments under pressure", "method": {"name": "r²SCAN, from cells of slightly less and more volume with the shape and atoms relaxed, at 0 K", "program": "dft", "known_error": "In our tests of r²SCAN on nine mostly stiff crystals without moments, the gap's dE/d ln V was on average 1.0 eV from the measured one and its dE/dP 7 meV per GPa, though a soft crystal's error per GPa can be many times that, and those tests say nothing of a magnet's slopes."}, "notes": ["The remaining notes are on the crystal's structure and ground state.", "Few compounds of Pa have been made, so a missing competing phase is likelier than usual.", "The ground state's two gaps alone don't show whether spin–orbit coupling has inverted the bands.", "By the formula's charges, its anions' p bands have holes, which r²SCAN tends to spread too far. A real crystal would probably trap those, on single anions or between two, and so have a wider gap.", "r²SCAN can choose the wrong magnetic order, or give one to a crystal that really has none."], "caution": "Some of these results are doubtful; see the notes after them.", "values": {"gap_slope_with_pressure_meV_per_GPa": -6.9, "gap_slope_with_log_volume_eV": 0.15, "least_direct_gap_slope_with_log_volume_eV": 0.02, "log_moment_slope_with_log_volume": 0.04, "hydrostatic_bulk_modulus_GPa": 22.2}, "structure": {"cell": {"a": 10.199, "c": 8.385}, "sites": [["K", "18f", 0.0463, 0.2603, 0.6624], ["Pa", "3a", 0, 0, 0], ["O", "18f", 0.037, 0.1867, 0.1551]], "relaxed_in": "r²SCAN", "starting_structure": "a guess, made by putting other elements into another crystal's structure, and relaxing or resizing it with learned potentials"}, "ground_state": {"method": "r²SCAN", "program": "dft", "energy_above_hull_meV_per_atom": 23, "band_gap_eV": 0.14, "band_gap_with_spin_orbit_eV": 0.11, "magnetic_order": "ferromagnetic", "kind_of_order_is_decided_in_this_method": false}, "notes_on_the_results": {"notes": ["With 1% less and more volume (steps of 0.01 in ln V), and the shape and atoms relaxed, in the same magnetic order, the pressure changes by +0.23 and −0.22 GPa, which is a bulk modulus of 22.2 GPa. Each 1% of volume changes a by 0.03% and c by 0.93%.", "The r²SCAN gap changes by −2 meV when squeezed and by +2 meV when stretched, so dE/d ln V is 0.15 eV and dE/dP is −6.9 meV per GPa.", "The least direct gap changes by 0 meV when squeezed and by 0 meV when stretched, so its dE/d ln V is 0.02 eV and its dE/dP is −1.0 meV per GPa.", "The integral of the spin density's size, which is 0.09 μB per atom, changes by −0.04% when squeezed and by +0.04% when stretched, so d ln m/d ln V is 0.04. The net moment doesn't change.", "A slope of under 1 eV in the volume is within the method's error, so even its sign is unsure.", "Spin–orbit coupling may invert the bands, and these values, which leave it out, could then be far off.", "The remaining notes are on the crystal's structure and ground state.", "The magnetic order is undecided, since a rougher run with opposed spins, which are slight within the atomic spheres, ended near or below parallel spins and wasn't followed up."]}, "run_times": {"this_property": ["r²SCAN relaxation in a fixed cell, 5 runs (13 atoms, 160 k-points, spin-polarised): from 23 s (1 step) to 1.9 min (6 steps) on 16 vCPUs (Intel Xeon), summing to 4.3 min.", "r²SCAN single point with band energies, 3 runs (13 atoms, 160 k-points, bands at 93 k-points, spin-polarised): 18 to 25 s each on 16 vCPUs (Intel Xeon), summing to 67 s.", "Together these used 87 vCPU-minutes."]}}